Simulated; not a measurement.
{"formula": "Ta2NbMo5", "space_group": "I4/mmm", "property": "orbital make-up of the electronic states", "method": {"name": "r²SCAN, with Löwdin's projections of the states", "program": "our DFT code", "known_error": "In our tests on 61 crystals, our DFT code and VASP agreed within 0.05 eV on a centre and 1 point on a share nine times in ten, but another choice of orbitals often changes a share by 10 to 60% of itself, and typically moves a centre by 0.1 eV, or by 0.3 for an early metal's d and 0.7 for a metal's p."}, "notes": ["Our DFT code projects the states on free atoms' orbitals, made orthogonal by Löwdin's method, and our own script averages over energy, so counts and shares are approximate.", "A shell's centre is the mean energy of the middle 80% of its filled states, over all its element's atoms, and its marks are the means around their 10% and 90% points. Its count includes its share of the bonds, so a formally empty shell has one too.", "Energies are from the Fermi level, and states are counted down to −17 eV. A shell may have gaps between its marks, so its centre is a mean and needn't be a level. Weight in a distant band can pull a mark far out, and the centre too.", "Densities of states are of both spins, and are converged to about 5%, except beside narrow peaks and in dips. Those at the Fermi level are averaged over about 0.1 eV, so beside a steep edge they take in its tail.", "The rest of the states lies in shells that aren't named, such as most elements' outer s, or in no orbital, as between the atoms. Most metals' empty p shells aren't projected on, so their neighbours' counts and shares take in part of that weight.", "These states are calculated without spin–orbit coupling, which would split Ta 5d."], "structure": {"cell": {"a": 4.527, "c": 12.791}, "sites": [["Ta", "4e", 0, 0, 0.2495], ["Nb", "2a", 0, 0, 0], ["Mo", "2b", 0, 0, 0.5], ["Mo", "8g", 0, 0.5, 0.1234]], "relaxed_in": "r²SCAN", "starting_structure": "a calculated one from the Alexandria database"}, "values": {"filled_shells": {"Ta 5d": {"electrons_per_atom": 3.9, "centre_eV": -2.27, "lower_mark_eV": -4.1, "upper_mark_eV": -0.7}, "Nb 4d": {"electrons_per_atom": 4.2, "centre_eV": -2.28, "lower_mark_eV": -4.1, "upper_mark_eV": -0.7}, "Mo 4d": {"electrons_per_atom": 5.2, "centre_eV": -2.28, "lower_mark_eV": -4.1, "upper_mark_eV": -0.7}}, "states_at_the_fermi_level_per_eV_per_atom": 0.5, "mean_states_per_eV_per_atom_in_ranges_from_the_fermi_level": {"−1.5 to 0 eV": 1.15, "−0.3 to 0 eV": 0.55, "0 to 0.3 eV": 0.47, "0 to 1.5 eV": 0.51}, "shares_at_the_fermi_level_percent": {"Mo 4d": 57, "Ta 5d": 16, "Nb 4d": 8, "the rest": 19}, "states_at_the_fermi_level_per_eV_per_atom_of_its_element": {"Ta 5d": 0.33, "Nb 4d": 0.31, "Mo 4d": 0.46}}, "ground_state": {"method": "r²SCAN", "program": "our DFT code", "energy_above_hull_meV_per_atom": 16, "magnetic_order": "none"}, "notes_on_the_results": {"notes": ["Within 1.5 eV of the Fermi level the density of states, per eV and atom and averaged over about 0.1 eV, is highest (1.80) at −1.05 eV. It stays above half of that from −2.68 to −0.48 eV, which reaches beyond those 1.5 eV. Within 1.5 eV of the Fermi level it is lowest (0.34) at +0.95 eV."]}, "run_times": {"this_property": ["Our DFT code, r²SCAN single point with density of states (8 atoms, 8×8×8 k-mesh, 15×15×15 k-mesh for the density of states): 17 s on 16 vCPUs (AMD EPYC)."]}}